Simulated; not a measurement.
{"formula": "Rb4Pa3NpO12", "space_group": "Im-3m", "property": "band gap", "method": {"name": "HSE06, without phonons or spin–orbit coupling", "program": "dft", "known_error": "We have no test on such magnets, and in our tests on four magnetic dioxides of actinides HSE06 missed the measured gap by 0.3 eV on average."}, "notes": ["Spin–orbit coupling, which is left out, splits a partly filled f shell, and may change this gap markedly.", "The remaining notes are on the crystal's structure and ground state.", "Few compounds of Pa have been made, so a missing competing phase is likelier than usual.", "A partly filled 5f shell has several states in r²SCAN, and a calculation can end in one that is up to 0.1 eV per atom above the lowest, with another gap and another ranking of the magnetic orders.", "The ground state's moments on neptunium are the spins alone, without the orbital moments that spin–orbit coupling brings. The real moments on neptunium, and their order, may be quite different, or they may vanish.", "r²SCAN puts the filled 5f levels of neptunium too high and the empty ones too low, so the real gap may be much wider than r²SCAN's, as it was by 1.5 to 2 eV in our tests of three dioxides.", "r²SCAN can choose the wrong magnetic order, or give one to a crystal that really has none."], "caution": "The crystal's structure or ground state is in some doubt; see the notes after the results.", "structure": {"cell": {"a": 8.735}, "sites": [["Rb", "8c", 0.25, 0.25, 0.25], ["Pa", "6b", 0, 0.5, 0.5], ["Np", "2a", 0, 0, 0], ["O", "12d", 0.25, 0, 0.5], ["O", "12e", 0.2481, 0, 0]], "relaxed_in": "r²SCAN", "starting_structure": "a calculated one from the Alexandria database"}, "values": {"band_gap_eV": 3.31, "gap_type": null, "least_direct_gap_eV": null, "band_gap_with_spin_orbit_eV": null}, "ground_state": {"method": "r²SCAN", "program": "dft", "energy_above_hull_meV_per_atom": 13, "band_gap_eV": 1.21, "band_gap_with_spin_orbit_eV": 1.03, "magnetic_order": "antiferromagnetic"}, "notes_on_the_results": {"notes": ["Whether the gap is direct is left open, since the calculated cell, of 40 atoms, is nearly 8 copies of a smaller one, whose bands it folds together.", "HSE06 with spin–orbit coupling isn't set up here for magnets. The change that the coupling makes in r²SCAN would leave a gap of 3.13 eV, but what it does to this partly filled shell there needn't hold in HSE06.", "The remaining notes are on the crystal's structure and ground state.", "In its magnetic order, a distortion strains the crystal by up to 0.2% and shifts atoms by up to 0.08 Å, which is averaged out in the structure that is given.", "The ground state's band edges weren't searched for again with spin–orbit coupling, so its gap with that may be too wide."]}, "run_times": {"this_property": ["HSE06 single point with band energies, 2 runs (40 atoms, 16 k-points, bands at 4 k-points, spin-polarised): 19 to 29 min each on 32 vCPUs (Intel Xeon).", "PBEsol+U single point, 2 runs (40 atoms, 4 k-points, spin-polarised): 57 to 79 s each on 4 vCPUs (Intel Xeon).", "PBEsol+U search for the lowest filling of the orbitals (40 atoms, 4 k-points, spin-polarised, light settings): 12 min on 4 vCPUs (Intel Xeon).", "HSE06 single point with band energies, with its SCF unconverged (40 atoms, 16 k-points, bands at 4 k-points, spin-polarised): 3.4 min on 32 vCPUs (AMD EPYC).", "Together these used 28 vCPU-hours."]}}